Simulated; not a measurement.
{"formula": "Zr5Co4", "space_group": "C2/m", "property": "magnetic ground state among collinear orders", "method": {"name": "r²SCAN", "program": "dft", "known_error": "On metals of V to Ni other than oxides and halides in our tests, it told rightly whether a magnet has a net moment or is an antiferromagnet in 82 of 96, made strong magnets' net moments 14% too large on average, and gave moments to 13 of 22 that have no magnetic order. Its competing phases and elements may have used any of our builds. Put on one zero, their energies agreed within 0.13 meV per atom in nine of ten, but about one magnetic run in fifty ended in another state."}, "notes": ["The moments are spins alone, and a site's is that within a sphere whose radius is about 0.4 of its atom's shortest bond.", "A label such as Zr1 counts that element's sites, in the structure's order.", "r²SCAN puts the magnetic metals Cr, Fe and Co too low in energy beside many of their compounds, so one that has been made can seem unstable, most of all where that element is among its competing phases.", "Plain r²SCAN's moments in the antiferromagnetic metals that we tested were about right where the measured ones are large, but 1 to 2 μB too high where those are about 2 μB or less. Plain r²SCAN also gives moments, small or large, to many metals that have no magnetic order."], "caution": "Some of these results are doubtful; see the notes after them.", "values": {"magnetic_order": "antiferromagnetic", "kind_of_order_is_decided_in_this_method": false, "net_moment_μB_per_formula_unit": 0.0, "site_moments_μB": {"Zr1": [0.04, -0.04], "Co1": [0.52, -0.52], "Co2": [0.18, -0.18]}, "list_of_orders": [{"order": "spins opposed in none of the Co1–Co1 pairs at 2.41 Å, all at 4.24 Å and all at 6.51 Å (0.4 μB on only half of the Co)", "energy_meV_per_magnetic_atom": -2.0}, {"order": "spins opposed in all of the Co1–Co1 pairs at 2.41 Å, half at 4.24 Å and half at 6.51 Å (0.4 μB on only half of the Co)", "energy_meV_per_magnetic_atom": -0.8}, {"order": "no moments", "energy_meV_per_magnetic_atom": 0}]}, "structure": {"cell": {"a": 9.472, "b": 4.028, "c": 8.605, "beta": 110.63}, "sites": [["Zr", "2a", 0, 0, 0], ["Zr", "4i", 0.1133, 0, 0.3993], ["Zr", "4i", 0.241, 0, 0.8206], ["Co", "4i", 0.3835, 0, 0.3834], ["Co", "4i", 0.4516, 0, 0.1463]], "relaxed_in": "r²SCAN", "starting_structure": "a calculated one from the Alexandria database"}, "ground_state": {"method": "r²SCAN", "program": "dft", "energy_above_hull_meV_per_atom": 153}, "notes_on_the_results": {"notes": ["A second start reached a lower form with another magnetic state, so the kind of order isn't decided.", "By their coarse meshes of k-points, the list's energies can be several meV off.", "Started from a learned potential's guess instead, DFT relaxes the crystal into another form, with space group C2/m and 17.06 Å³ per atom, which is 5 meV per atom lower, and which the energy above the hull doesn't count. That form has no moments.", "The magnetic order is undecided, since the lowest states are too close to rank with confidence. The values are for one of them. Spins are parallel out to 4.03 Å, and opposed in all of the Co1–Co1 pairs at 4.25 Å and in none at 4.69 Å. That leaves out the Co atoms with smaller moments. The spins form alternating (1 0 −1) layers, 3.7 Å apart. DFT often gives a metal weak moments that the real one lacks, so this one's may not be real.", "This is the lowest state found from ten collinear starts. The list's distances and energies, per magnetic atom, are from rougher runs with fewer k-points, on the structure relaxed from parallel spins. The order that ends lowest has none of Co1–Co1 at 2.41 Å, all at 4.24 Å, all of Co2–Co2 at 4.25 Å and all of Co1–Co1 at 6.51 Å opposed. With the two compared states relaxed and with the full k-points, this state lies 2.6 meV per magnetic atom below the state without moments. The atoms that count as magnetic here are half of the Co."]}}